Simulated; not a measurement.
{"formula": "C8H4N2O2", "space_group": "P2_1/c", "property": "refractive index and optical absorption", "method": {"name": "r²SCAN+rVV10 by independent particles, moved to HSE06's gap, without excitons, local fields, phonons or spin–orbit coupling", "program": "dft", "known_error": "In our tests on three crystals of molecules or rare-gas atoms the refractive index was 6 to 9% too high, partly because their relaxed cells are denser than the measured ones."}, "notes": ["Local fields, which are strong in a molecule or a molecular ion, would lower the index most along its bonds, and can halve the birefringence, though they hardly changed a carbonate's.", "The onsets rest on HSE06's gap, which is too narrow in such crystals, and leave out excitons, which lower a real edge and so take back much of that error, or reverse it. In our two tests, that gap lay 0.3 and 0.4 eV above the measured edge of absorption.", "The remaining notes are on the crystal's structure and ground state.", "In a crystal of molecules, the gap in r²SCAN+rVV10 was typically 35 to 45% narrower than by G₀W₀ in our tests."], "values": {"refractive_index_at_long_wavelengths": 1.88, "electronic_permittivity": 3.52, "refractive_index_at_589_nm": 1.95, "refractive_index_at_589_nm_by_polarisation": {"along b": 1.66, "at 21° from c": 1.92, "at 29° from a": 2.23}, "birefringence_at_long_wavelengths": 0.492, "birefringence_at_589_nm": 0.569, "abbe_number": 15, "onset_of_direct_absorption_at_1_per_μm_eV": 4.0, "onset_above_band_gap_eV": 0.04, "onset_of_direct_absorption_at_10_per_μm_eV": 4.11, "direct_absorption_at_589_nm_per_μm": 0, "efficiency_of_an_ideal_solar_cell_0.5_μm_thick_by_direct_absorption_percent": 0.0}, "structure": {"cell": {"a": 7.313, "b": 3.603, "c": 11.964, "beta": 98.4}, "sites": [["C", "4e", 0.0476, 0.1369, 0.392], ["C", "4e", 0.1252, 0.0104, 0.5973], ["C", "4e", 0.1661, 0.1397, 0.4927], ["C", "4e", 0.4001, 0.2171, 0.6231], ["H", "4e", 0.0867, 0.2387, 0.3138], ["H", "4e", 0.4615, 0.6928, 0.3438], ["O", "4e", 0.3435, 0.227, 0.0108], ["N", "4e", 0.2803, 0.0654, 0.678]], "relaxed_in": "r²SCAN+rVV10", "starting_structure": "a measured one from the Crystallography Open Database"}, "ground_state": {"method": "r²SCAN+rVV10", "program": "dft", "energy_above_hull_meV_per_atom": 303, "magnetic_order": "none"}, "notes_on_the_results": {"notes": ["Every transition is moved up by 0.70 eV, which makes the least direct gap 4.00 eV, as in HSE06. The band gap in HSE06 is 3.96 eV, and without phonons nothing is absorbed between the two.", "The transition across r²SCAN+rVV10's least direct gap, at Γ, is allowed: its Kane energy 2|p|²/m is 1.57 eV, as a mean over polarisations.", "Some polarisation reaches 1 per μm at 4.00 eV, and at 4.61 eV all of them do, a spread of 0.61 eV. The first polarisation lies perpendicular to the bc plane and the last at 6° from c, 84° apart.", "Up to 11 eV, the mean ε₂, smoothed by 0.1 eV, has 6 peaks, of which the lowest in energy and the most prominent are 4.5 at 4.3 eV, 7.9 at 4.9 eV, 2.7 at 6.2 eV and 4.9 at 7.2 eV."]}, "run_times": {"this_property": ["HSE06 single point with band energies (32 atoms, 18 k-points, bands at 6 k-points): 17 s on 16 vCPUs (Intel Xeon).", "r²SCAN+rVV10 single point with independent-particle optics (32 atoms, 60 k-points, 30-point k-mesh for the optics, 135 bands, k·p interpolation between the k-points): 14 s on 16 vCPUs (AMD EPYC).", "r²SCAN+rVV10 single point with independent-particle optics (32 atoms, 60 k-points, 1 k-point for the optics, 45 empty bands): 14 s on 16 vCPUs (AMD EPYC).", "Together these used 12 vCPU-minutes."]}}